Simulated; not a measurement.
{"formula": "CsZnSbSe3", "space_group": "P2_1/m", "property": "Mössbauer parameters", "of": {"nucleus": "121Sb"}, "method": {"name": "r²SCAN+rVV10", "program": "dft", "known_error": "In our tests its isomer shifts missed 16 measured ones by 0.5 mm/s on average, and its quadrupole couplings missed 83 measured ones of various elements, three of them Sb's, by 10% in the median."}, "notes": ["The parameters are for atoms at rest. Velocities are for the γ ray of 37.13 keV. The coupling is eQVzz, for the ground level's tabulated quadrupole moment Q of −543 mb (Stone, IAEA, INDC(NDS)-0833, 2021).", "The isomer shift is against InSb, from the density at the nucleus by a straight line that is fitted to the measured shifts of 16 sites. In our tests that line put InSb itself at +0.47 mm/s, and not at zero. How well it ranks similar crystals hasn't been tested.", "Spin–orbit coupling is left out, which can move the gradients at and beside Sb. In our tests it moved some heavy elements' by next to nothing, and Bi's in Bi₂Se₃ by over half.", "The remaining notes are on the crystal's structure and ground state.", "The gap in r²SCAN+rVV10 is typically 20 to 30% too narrow, by our tests."], "structure": {"cell": {"a": 9.739, "b": 4.131, "c": 10.086, "beta": 109.22}, "sites": [["Cs", "2e", 0.1977, 0.25, 0.2422], ["Zn", "2e", 0.0854, 0.25, 0.6114], ["Sb", "2e", 0.6624, 0.25, 0.1283], ["Se", "2e", 0.1342, 0.25, 0.8667], ["Se", "2e", 0.5457, 0.25, 0.8539], ["Se", "2e", 0.8191, 0.25, 0.4682]], "relaxed_in": "r²SCAN+rVV10", "starting_structure": "a calculated one from the Alexandria database"}, "values": {"sites": {"Sb": {"isomer_shift_mm_per_s": -7.56, "quadrupole_coupling_mm_per_s": 4.61, "Vzz_1e21_V_per_m2": -10.5, "asymmetry": 0.09, "Vzz_axis": "towards a neighbouring Se"}}}, "ground_state": {"method": "r²SCAN+rVV10", "program": "dft", "energy_above_hull_meV_per_atom": 29, "magnetic_order": "none"}, "notes_on_the_results": {"notes": ["By Löwdin's projections, Sb's valence shell holds 1.93 s and 2.41 p electrons, of which the p orbital along the axis of Vzz holds 0.83 electrons, and the two across it 0.79 each on average. These counts move charge from anions to cations, so they compare only between sites with like neighbours, and to about 0.03 electron. In our tests an imbalance of under 0.2 electron followed the gradient poorly. In a few test crystals an s electron was worth about −19 mm/s of shift, and a p electron +1."]}, "run_times": {"this_property": ["r²SCAN+rVV10 single point with electric field gradients (12 atoms, 100 k-points): 19 s on 16 vCPUs (Intel Xeon).", "r²SCAN+rVV10 single point (12 atoms, 100 k-points): 25 s on 16 vCPUs (Intel Xeon).", "Together these used 12 vCPU-minutes."]}}